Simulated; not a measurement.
{"material": "amorphous SiO₂/largely crystalline HfO₂ with an oxide layer of 50% Ca and 50% Pb", "family": "dipole layers between amorphous silica and largely crystalline hafnia", "design": {"dopant": "Ca", "codopant": "Pb", "share": 50}, "added_cations_1e14_per_cm2": {"Ca": 3.63, "Pb": 3.63}, "method": "Learned potentials made this structure. NEP89 quenched the two films, and PET-MAD relaxed them, and then, with every mass set to 25 u, melted the middle of the stack at 5000 K, held it at 3200 K for 4.5 ps, cooled it to 1400 K in 9 ps and then to 100 K, and relaxed it. r²SCAN at 500 eV (PAW, Γ point, dipole correction) then relaxed it for up to 12 steps, towards 0.12 eV/Å. Atoms tagged 0 stayed where the potentials put them, and those tagged 2 moved as one body. The undoped stacks' and crystalline oxides' values were calculated beforehand in the DFT code, with the same PAW files. A threshold shift is the vacuum step of a blank, which is the same stack with a layer of HfO₂, less this stack's.", "check_against_measurements": "This method missed its check: for six elements, differences between mean shifts were 0.32 V off, where 0.25 was allowed and predicting no change gives 0.44. That supports a large change's direction, and not its size. The other quantities are unchecked. No measured shift was compared for Ca. No measured shift was compared for Pb.", "limits": "There is no silicon channel, gate metal or fixed charge, and the layer was put at the interface by hand. The potentials have no explicit long-range electrostatics. PET-MAD's energies favour large dipoles more than r²SCAN's do, so it probably exaggerates differences between layers. The slab's free faces can set its gap. The melt's height is fixed by an assumed volume for each oxide, which the added thickness mostly repeats.", "note": "This is one small glass. Its step scatters from glass to glass by 0.6 to 1.2 V, depending on the layer, so only the mean of many is a prediction. A state's shares are as the DFT code divides it among the atoms, and another division would give other shares.", "zero_of_the_shifts": "The blank only adds HfO₂ to HfO₂, which should shift nothing, yet its vacuum step lies 0.26 ± 0.05 V from that of the stack with no layer, for an unknown cause. So the zero of these shifts is unsure by about that much, and those from the blank were mostly more negative than the measured ones.", "threshold_shift_of_all_cells_V": {"mean": -0.841, "standard_error": 0.073, "cells": 128, "mean_from_the_stack_with_no_layer": -0.576}, "r2SCAN": {"vacuum_step_hafnia_less_silica_eV": 0.011, "slab_gap_eV": 3.856, "highest_filled_state_shares": {"O": 0.95, "Si": 0.0, "Hf": 0.05, "Pb": 0.0, "Ca": 0.0}, "lowest_empty_state_shares": {"O": 0.4, "Si": 0.02, "Hf": 0.04, "Pb": 0.52, "Ca": 0.03}, "threshold_shift_V": -0.745, "largest_force_left_eV_per_angstrom": 0.047, "dopants": {"Ca": {"effective_coordination_number": 4.9, "oxygen_bond_angstrom": 2.325, "share_of_its_oxygens_on_Si": 0.39, "share_of_its_oxygens_on_Hf": 0.78}, "Pb": {"effective_coordination_number": 3.44, "oxygen_bond_angstrom": 2.348, "share_of_its_oxygens_on_Si": 0.6, "share_of_its_oxygens_on_Hf": 0.4}}, "Si_O_Si_bridges": 40, "oxygens_on_one_Si": 16, "O_O_bonds": 0}, "structure_from_the_learned_potentials": {"cell_angstrom": [10.5, 10.5, 29.0], "elements": "O O Si O O O O O O O Si O O O Si Si O O Si Si O O Si Si O O Si O Si Si O Si Si Si Si Si O Si Si O Si O Si O O O O O Si O O O O O O Si O O O O O O O Si O O Si O O O O O O Hf Hf Hf O O O Hf O O O O O Hf O O O Hf Hf Hf O O O Hf O O O O O Hf O O O O O O O Hf O O O O Hf O Hf O O Hf Hf O O O Hf O O O O O Hf O Hf Hf Hf Hf O Hf O O O Hf O Hf Pb Pb O O O O Ca O O Ca Pb Ca O Ca Pb O", "tags": "1010001011010010111101101000001110001111111110101111000010000010000101112211222121112211111212222121121221212212111112122111222222211112111222211111111111111111", "positions_angstrom": [[8.583, 8.587, 9.982], [10.096, 2.97, 5.976], [0.132, 0.76, 10.914], [10.276, 7.886, 8.099], [8.275, 9.634, 7.456], [0.673, 5.413, 7.218], [8.221, 4.182, 10.414], [6.567, 9.819, 5.311], [1.134, 6.413, 9.692], [0.894, 1.435, 12.147], [7.968, 6.648, 6.325], [3.05, 3.342, 16.326], [10.433, 0.871, 7.52], [6.603, 4.826, 8.317], [5.288, 8.068, 13.135], [10.237, 1.318, 5.966], [3.87, 1.232, 14.867], [5.447, 8.364, 11.519], [6.426, 1.074, 10.54], [1.657, 5.127, 10.543], [8.426, 7.992, 5.469], [4.939, 9.572, 17.994], [4.938, 3.2, 11.771], [3.906, 7.888, 7.875], [2.358, 5.571, 11.904], [9.047, 0.356, 5.341], [1.273, 0.52, 8.351], [5.052, 3.951, 6.495], [8.095, 9.594, 5.843], [8.754, 8.41, 8.408], [5.614, 4.236, 10.731], [4.514, 9.31, 10.586], [3.098, 2.816, 9.496], [2.573, 0.771, 5.812], [4.541, 2.48, 6.946], [5.128, 10.182, 5.976], [5.309, 0.082, 9.94], [6.145, 9.125, 16.997], [8.474, 9.346, 11.396], [8.211, 8.445, 12.674], [6.806, 3.915, 9.658], [5.811, 6.627, 13.634], [2.663, 1.862, 15.78], [2.652, 4.356, 9.484], [9.651, 1.87, 10.269], [2.347, 10.496, 7.247], [4.634, 3.613, 13.255], [4.578, 6.407, 7.726], [9.623, 3.475, 9.986], [5.945, 9.395, 13.857], [3.239, 9.848, 11.388], [7.582, 0.148, 11.105], [7.896, 7.128, 7.894], [5.435, 1.147, 6.658], [3.135, 2.264, 6.15], [9.962, 4.317, 6.938], [6.809, 2.26, 9.499], [4.354, 2.448, 8.553], [2.32, 7.533, 7.636], [6.473, 6.124, 5.968], [8.878, 5.3, 6.215], [1.109, 0.936, 5.131], [4.013, 8.395, 9.371], [0.96, 6.769, 8.111], [9.624, 3.639, 8.385], [4.681, 8.892, 6.861], [5.628, 5.337, 7.118], [1.866, 1.9, 9.025], [3.78, 10.468, 5.052], [9.925, 10.044, 11.771], [3.585, 2.548, 11.042], [0.811, 10.304, 9.729], [5.736, 5.662, 21.937], [6.99, 2.16, 23.519], [5.965, 2.123, 19.79], [8.438, 0.476, 18.507], [8.459, 5.664, 22.124], [5.736, 2.16, 21.937], [5.698, 0.411, 23.894], [3.246, 0.114, 18.663], [5.697, 7.416, 23.893], [7.149, 7.394, 20.289], [1.64, 9.862, 13.772], [4.61, 7.426, 20.258], [0.444, 3.912, 23.885], [9.575, 7.412, 22.412], [9.704, 0.396, 20.219], [10.011, 7.542, 20.268], [1.771, 3.69, 19.062], [0.066, 0.567, 13.999], [7.984, 9.253, 14.519], [6.992, 9.158, 23.519], [9.806, 9.145, 18.131], [3.211, 2.163, 22.133], [5.739, 9.157, 21.935], [9.573, 3.912, 22.411], [0.444, 0.411, 23.886], [7.071, 0.324, 19.99], [8.46, 9.161, 22.125], [6.93, 3.878, 19.937], [2.143, 8.872, 18.732], [4.323, 7.415, 22.423], [5.723, 7.814, 16.225], [8.14, 7.41, 23.942], [2.885, 3.912, 23.945], [4.445, 3.907, 20.255], [5.697, 3.914, 23.894], [4.444, 1.955, 18.417], [8.138, 3.912, 23.937], [1.735, 9.161, 23.519], [9.851, 3.9, 20.248], [0.443, 7.412, 23.886], [8.505, 7.495, 15.559], [4.517, 0.217, 20.321], [5.855, 5.62, 19.745], [6.928, 10.256, 16.134], [0.483, 2.288, 19.762], [0.486, 5.656, 21.929], [7.372, 5.881, 18.23], [1.737, 5.66, 23.517], [6.992, 5.662, 23.518], [1.737, 0.643, 19.882], [2.385, 0.828, 17.01], [7.219, 1.987, 18.101], [9.574, 0.413, 22.413], [3.208, 9.164, 22.133], [2.884, 0.412, 23.948], [3.209, 5.664, 22.131], [0.483, 2.16, 21.931], [8.14, 0.41, 23.94], [4.324, 0.413, 22.424], [9.848, 1.928, 18.173], [10.314, 7.864, 16.391], [0.577, 9.341, 19.81], [5.857, 9.013, 19.939], [4.325, 3.914, 22.422], [7.276, 8.922, 18.214], [3.589, 3.743, 18.26], [5.863, 1.821, 11.921], [0.485, 9.157, 21.931], [8.456, 2.161, 22.125], [1.737, 2.161, 23.517], [2.883, 7.412, 23.946], [8.536, 7.38, 18.847], [1.751, 8.242, 12.14], [6.713, 5.967, 15.669], [4.704, 5.333, 18.074], [1.4, 7.364, 15.468], [8.463, 0.641, 13.943], [10.054, 6.396, 17.815], [6.07, 1.223, 14.408], [1.274, 1.876, 14.879], [9.942, 9.614, 15.315], [0.831, 5.657, 19.718], [2.992, 8.936, 15.457], [2.977, 1.059, 12.8], [3.659, 7.95, 13.454], [8.488, 3.873, 18.373], [3.414, 5.428, 13.957], [0.351, 4.167, 10.759]]}, "structure_after_r2SCAN": {"cell_angstrom": [10.5, 10.5, 29.0], "elements": "O O Si O O O O O O O Si O O O Si Si O O Si Si O O Si Si O O Si O Si Si O Si Si Si Si Si O Si Si O Si O Si O O O O O Si O O O O O O Si O O O O O O O Si O O Si O O O O O O Hf Hf Hf O O O Hf O O O O O Hf O O O Hf Hf Hf O O O Hf O O O O O Hf O O O O O O O Hf O O O O Hf O Hf O O Hf Hf O O O Hf O O O O O Hf O Hf Hf Hf Hf O Hf O O O Hf O Hf Pb Pb O O O O Ca O O Ca Pb Ca O Ca Pb O", "tags": "1010001011010010111101101000001110001111111110101111000010000010000101112211222121112211111212222121121221212212111112122111222222211112111222211111111111111111", "positions_angstrom": [[8.557, 8.604, 9.981], [10.096, 2.97, 5.976], [0.103, 0.773, 10.913], [10.276, 7.886, 8.099], [8.275, 9.634, 7.456], [0.673, 5.413, 7.218], [8.226, 4.21, 10.414], [6.567, 9.819, 5.311], [1.117, 6.41, 9.686], [0.846, 1.465, 12.141], [7.968, 6.648, 6.325], [2.884, 3.344, 16.395], [10.433, 0.871, 7.52], [6.603, 4.826, 8.317], [5.237, 8.106, 13.129], [10.237, 1.318, 5.966], [3.785, 1.291, 14.891], [5.417, 8.396, 11.511], [6.416, 1.096, 10.531], [1.661, 5.129, 10.531], [8.426, 7.992, 5.469], [4.742, 9.599, 18.016], [4.908, 3.221, 11.763], [3.906, 7.888, 7.875], [2.373, 5.56, 11.884], [9.047, 0.356, 5.341], [1.273, 0.52, 8.351], [5.052, 3.951, 6.495], [8.095, 9.594, 5.843], [8.754, 8.41, 8.408], [5.606, 4.251, 10.73], [4.503, 9.35, 10.571], [3.088, 2.827, 9.482], [2.573, 0.771, 5.812], [4.541, 2.48, 6.946], [5.128, 10.182, 5.976], [5.325, 0.093, 9.9], [5.969, 9.162, 17.039], [8.44, 9.363, 11.406], [8.161, 8.492, 12.7], [6.806, 3.934, 9.67], [5.76, 6.668, 13.638], [2.557, 1.872, 15.81], [2.642, 4.366, 9.448], [9.626, 1.878, 10.256], [2.347, 10.496, 7.247], [4.598, 3.626, 13.247], [4.578, 6.407, 7.726], [9.62, 3.484, 9.985], [5.88, 9.438, 13.846], [3.244, 9.928, 11.37], [7.57, 0.178, 11.107], [7.896, 7.128, 7.894], [5.435, 1.147, 6.658], [3.135, 2.264, 6.15], [9.962, 4.317, 6.938], [6.82, 2.284, 9.497], [4.354, 2.448, 8.553], [2.32, 7.533, 7.636], [6.473, 6.124, 5.968], [8.878, 5.3, 6.215], [1.109, 0.936, 5.131], [3.994, 8.423, 9.363], [0.96, 6.769, 8.111], [9.624, 3.639, 8.385], [4.681, 8.892, 6.861], [5.628, 5.337, 7.118], [1.863, 1.909, 9.002], [3.78, 10.468, 5.052], [9.894, 10.058, 11.769], [3.554, 2.576, 11.032], [0.8, 10.318, 9.733], [5.505, 5.666, 22.006], [6.76, 2.164, 23.588], [5.737, 2.128, 19.861], [8.221, 0.484, 18.597], [8.228, 5.668, 22.193], [5.506, 2.165, 22.006], [5.468, 0.416, 23.963], [3.036, 0.121, 18.713], [5.466, 7.421, 23.962], [6.94, 7.403, 20.327], [1.567, 9.876, 13.744], [4.389, 7.443, 20.318], [0.213, 3.917, 23.954], [9.344, 7.417, 22.481], [9.489, 0.405, 20.292], [9.784, 7.558, 20.326], [1.546, 3.695, 19.123], [-0.01, 0.573, 14.008], [7.9, 9.29, 14.56], [6.762, 9.163, 23.588], [9.596, 9.181, 18.189], [2.98, 2.167, 22.202], [5.508, 9.162, 22.004], [9.343, 3.917, 22.48], [0.214, 0.416, 23.955], [6.853, 0.326, 20.075], [8.23, 9.166, 22.194], [6.709, 3.886, 19.995], [1.909, 8.886, 18.766], [4.092, 7.419, 22.492], [5.572, 7.853, 16.238], [7.91, 7.415, 24.011], [2.655, 3.917, 24.014], [4.226, 3.919, 20.319], [5.467, 3.919, 23.963], [4.203, 1.972, 18.506], [7.907, 3.917, 24.006], [1.505, 9.166, 23.588], [9.624, 3.91, 20.306], [0.213, 7.416, 23.955], [8.379, 7.55, 15.634], [4.289, 0.203, 20.376], [5.639, 5.628, 19.81], [6.788, 10.269, 16.163], [0.259, 2.302, 19.836], [0.256, 5.661, 21.998], [7.179, 5.887, 18.274], [1.506, 5.664, 23.586], [6.762, 5.667, 23.588], [1.519, 0.663, 19.908], [2.26, 0.781, 16.986], [6.986, 1.98, 18.177], [9.343, 0.418, 22.482], [2.978, 9.169, 22.202], [2.654, 0.417, 24.017], [2.979, 5.668, 22.2], [0.253, 2.165, 22.0], [7.909, 0.415, 24.009], [4.094, 0.418, 22.493], [9.629, 1.928, 18.245], [10.203, 7.902, 16.477], [0.364, 9.358, 19.878], [5.634, 9.016, 20.007], [4.094, 3.919, 22.491], [7.07, 8.943, 18.265], [3.369, 3.768, 18.34], [5.827, 1.84, 11.897], [0.255, 9.162, 22.0], [8.226, 2.166, 22.194], [1.507, 2.166, 23.586], [2.652, 7.417, 24.015], [8.33, 7.399, 18.891], [1.743, 8.302, 12.098], [6.621, 6.01, 15.754], [4.484, 5.362, 18.153], [1.286, 7.384, 15.544], [8.384, 0.671, 13.973], [9.88, 6.439, 17.869], [5.982, 1.246, 14.442], [1.188, 1.892, 14.869], [9.872, 9.629, 15.328], [0.591, 5.657, 19.794], [2.891, 8.925, 15.485], [2.907, 1.113, 12.83], [3.608, 7.985, 13.43], [8.261, 3.86, 18.431], [3.42, 5.483, 13.945], [0.359, 4.16, 10.753]]}, "run_times": ["melt and quench of 2 cells with the learned potential PET-MAD, 64 runs (160 atoms): 2,418 to 5,605 s each on 4 vCPUs (AMD EPYC, Intel Xeon).", "r²SCAN relaxation, 128 runs (160 atoms): 101 to 1,026 s each on 16 vCPUs (AMD EPYC, Intel Xeon).", "HSE06 single point, 4 runs (160 atoms): 413 to 654 s each on 16 vCPUs (AMD EPYC)."]}